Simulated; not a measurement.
{"formula": "Ti2Pd", "space_group": "I4/mmm", "property": "thermal expansion", "method": {"name": "the quasi-harmonic approximation to first order (Grüneisen's relation), by finite displacements in r²SCAN", "program": "The DFT code for the forces and stresses, with our own scripts for the phonons and their sums", "known_error": "In our test of r²SCAN on 24 metals, mostly elements, the mean coefficient near 300 K was typically 10% from the measured one, and nine in ten were within 27%, while along an axis r²SCAN and PBEsol differed by up to 7 × 10⁻⁶/K in seven metals, and by 17 in a layered one. Our tests gave crystals with little or no gap a smearing of 0.25 eV, which is wider than this record's, and coarser k-meshes."}, "notes": ["The phonons are frozen waves at 9 special wavevectors, in supercells of up to 12 atoms, with the crystal pulled and pushed by up to 0.8%.", "The modes and the stiffness are kept as at 0 K, so above 300 K a real crystal's coefficient usually rises further than these do.", "The full quasi-harmonic approximation, which lets the crystal soften as it swells, is no surer than the first order. Here the full approximation takes each frequency as a straight line in the strain. In our test on seven cubic crystals, a fifth to a third of its rise over the first-order value came from that simplification.", "In our test, a finer set of wavevectors typically moved the Grüneisen parameter of a group of modes by under 0.1, but by up to 0.4, and its mean frequency by up to 6%.", "The listed modes are at the volume of 0 K, and their Grüneisen parameters are for pressure from all sides. A single mode's is less sure than a group's, above all at a low frequency.", "In a metal the axes are much less sure than their mean.", "Left out are defects, melting and other changes of phase, and any anharmonicity beyond the modes' shift with strain.", "A mean coefficient is over the directions, and at one temperature unless a range is named. The bulk moduli are Reuss's bound. Those at 0 and 300 K are the static lattice's at those temperatures' volumes, so they have only the softening that comes from swelling. The modes are grouped by frequency, and their Grüneisen parameters are weighted by heat capacity. Those, the thermal pressures and any compliances are at the volume of 0 K with zero-point motion, and the mean coefficient is the thermal pressure over three times the modulus there.", "Wavevectors q are in the reciprocal axes of the conventional cell."], "caution": "Some of these results are doubtful; see the notes after them.", "values": {"mean_linear_expansion_at_300_K_1e-6_per_K": 10.0, "expansion_by_axis_at_300_K_1e-6_per_K": {"a": 5.8, "b": 5.8, "c": 18.6}, "thermal_pressure_by_axis_at_300_K_MPa_per_K": {"a": 4.2, "b": 4.2, "c": 4.7}, "compliances_at_0_K_per_TPa": {"S11 + S12": 6.24, "S13": -4.38, "S33": 11.8}, "mean_linear_expansion_by_temperature_1e-6_per_K": {"100 K": 6.5, "200 K": 9.2, "300 K": 10.0, "400 K": 10.4, "500 K": 10.6, "700 K": 10.8, "1000 K": null, "1300 K": null}, "mean_linear_expansion_from_300_to_1000_K_1e-6_per_K": null, "fully_quasi_harmonic_expansion_at_300_K_1e-6_per_K": 10.6, "electrons_part_of_expansion_1e-6_per_K": 0.1, "mean_gruneisen_parameter_at_300_K": 1.83, "mean_frequency_by_third_of_the_modes_cm-1": {"lowest": 92, "middle": 189, "highest": 275}, "gruneisen_parameter_by_third_of_the_modes": {"lowest": 2.2, "middle": 1.7, "highest": 1.6}, "part_of_mean_expansion_by_third_of_the_modes_1e-6_per_K": {"lowest": 4.1, "middle": 3.1, "highest": 2.7}, "thermal_pressure_at_300_K_MPa_per_K": 4.5, "zero_point_swelling_percent_of_volume": 0.4, "volume_at_300_K_Å3_per_atom": 16.09, "density_at_300_K_g_per_cm3": 6.95, "static_bulk_modulus_GPa": 151, "bulk_modulus_at_0_K_GPa": 149, "bulk_modulus_at_300_K_GPa": 146, "heat_capacity_at_constant_pressure_at_300_K_J_per_K_mol_atoms": 24.0, "specific_heat_at_300_K_J_per_g_K": 0.355, "electrons_part_of_heat_capacity_J_per_K_mol_atoms": 0.4, "calculated_wavevectors": [{"at": "q = (0, 0, 1/2)", "percent_of_zone": 6.2, "modes_as_cm-1_and_gruneisen_parameter": [[58, 1.6], [58, 1.6], [77, 2.4], [144, 2.1], [144, 2.1], [185, 2.38], [257, 1.48], [257, 1.48], [305, 1.46]]}, {"at": "q = (1/4, 0, 1/4)", "percent_of_zone": 12.5, "modes_as_cm-1_and_gruneisen_parameter": [[77, 1.6], [79, 1.6], [103, 2.2], [153, 2.4], [165, 1.9], [198, 1.62], [242, 1.36], [277, 1.69], [295, 1.61]]}, {"at": "q = (1/4, 0, 3/4)", "percent_of_zone": 12.5, "modes_as_cm-1_and_gruneisen_parameter": [[64, 1.7], [89, 2.2], [96, 1.9], [150, 1.6], [181, 2.37], [194, 1.84], [242, 1.41], [279, 1.57], [297, 1.51]]}, {"at": "q = (1/2, 0, 0)", "percent_of_zone": 12.5, "modes_as_cm-1_and_gruneisen_parameter": [[93, 1.4], [96, 2.9], [103, 2.4], [182, 1.38], [196, 1.31], [203, 1.25], [211, 2.09], [286, 1.76], [307, 1.7]]}, {"at": "q = (1/4, 1/4, 1/2)", "percent_of_zone": 12.5, "modes_as_cm-1_and_gruneisen_parameter": [[87, 2.0], [95, 2.1], [102, 2.5], [151, 2.0], [192, 1.65], [220, 1.61], [269, 1.51], [276, 1.58], [283, 1.63]]}, {"at": "q = (1/4, 1/4, 0)", "percent_of_zone": 6.2, "modes_as_cm-1_and_gruneisen_parameter": [[77, 1.4], [101, 2.1], [109, 2.4], [137, 1.7], [195, 1.91], [230, 1.47], [262, 1.6], [276, 1.51], [287, 1.65]]}, {"at": "q = (1/4, 1/4, 1)", "percent_of_zone": 6.2, "modes_as_cm-1_and_gruneisen_parameter": [[91, 2.1], [95, 2.7], [99, 2.3], [169, 2.1], [189, 1.32], [214, 1.65], [268, 1.49], [275, 1.67], [278, 1.54]]}, {"at": "q = (1/2, 1/4, 1/4)", "percent_of_zone": 25.0, "modes_as_cm-1_and_gruneisen_parameter": [[95, 2.4], [99, 3.0], [101, 1.9], [185, 1.41], [200, 1.51], [238, 1.31], [247, 1.75], [285, 1.69], [294, 1.67]]}, {"at": "q = (1/2, 1/2, 1/2)", "percent_of_zone": 6.2, "modes_as_cm-1_and_gruneisen_parameter": [[95, 4.0], [104, 1.6], [104, 1.6], [218, 1.46], [231, 1.5], [231, 1.5], [257, 1.52], [288, 1.72], [288, 1.72]]}]}, "measured": ["Measured: volume 16.00 Å³/atom (diffraction)."], "structure": {"cell": {"a": 3.102, "c": 9.933}, "sites": [["Ti", "4e", 0, 0, 0.3359], ["Pd", "2a", 0, 0, 0]], "relaxed_in": "r²SCAN", "starting_structure": "a measured one from the Crystallography Open Database"}, "ground_state": {"method": "r²SCAN", "program": "dft", "energy_above_hull_meV_per_atom": 0, "magnetic_order": "none"}, "notes_on_the_results": {"notes": ["The wavevectors were chosen by the learned potentials PET-OMAD and PET-MAD, which give 11.9 and 10.7 × 10⁻⁶/K for the mean coefficient at 300 K, on structures that the potentials relaxed and DFT didn't. In our tests such a set typically missed a denser one's mean coefficient by 1%, and one time in ten by 4%, and an axis by three times as much.", "By 1000 K its length along an axis has changed by over 1.7%, beyond which this first-order theory isn't trusted. At face value, and if the crystal stays solid, its mean coefficients in 10⁻⁶/K are 11.0 at 1000 K, 11.2 at 1300 K and an average of 10.7 from 300 to 1000 K, none of which is counted as a result.", "No mode at these wavevectors has a negative Grüneisen parameter.", "In DFT the crystal has no imaginary mode at the wavevectors that were calculated for these numbers, near the volume that zero-point motion gives it. The electrons are smeared by 0.1 eV, which can hide an instability that comes from states near the Fermi level. The crystal is stable throughout the zone in the learned potentials PET-OMAD, PET-MAD and PET-OMat, on structures that the potentials relaxed and DFT didn't.", "A separate calculation of its harmonic spectrum, by frozen waves, found no imaginary mode at its own wavevectors."]}, "run_times": {"this_property": ["The learned potential PET-OMAD, relaxation, and quasi-harmonic phonons in supercells (3-atom unit cell): 46 s on 4 vCPUs (AMD EPYC).", "The learned potential PET-MAD, relaxation, and quasi-harmonic phonons in supercells (3-atom unit cell): 66 s on 4 vCPUs (AMD EPYC).", "The learned potential PET-OMat, relaxation, and quasi-harmonic phonons in supercells (3-atom unit cell): 44 s on 4 vCPUs (AMD EPYC).", "r²SCAN single point, 104 runs: from 16 s (3 atoms, 7,776 k-points) to 11 min (12 atoms, 420 k-points) on 4 vCPUs (Intel Xeon), summing to 8.3 h.", "Together these used 33 vCPU-hours."]}}